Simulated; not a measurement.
{"formula": "Na2CrPuS4", "space_group": "P2/m", "property": "electric field gradients and quadrupole couplings", "method": {"name": "r²SCAN", "program": "dft", "known_error": "These runs use the DFT code's usual PAW data, as the ground state did."}, "notes": ["The gradients are for atoms at rest. Vzz is the tensor's principal value of largest size. A coupling is the size of eQVzz/h, for the isotope's tabulated quadrupole moment Q (Stone, IAEA, INDC(NDS)-0833, 2021). A site's number counts its element's sites in the structure's order.", "Spin–orbit coupling is left out, which can move the gradients at and beside Pu. In our tests it moved some heavy elements' by next to nothing, and Bi's in Bi₂Se₃ by over half.", "The gradients are those of the magnetic state, whose order, uneven filling of the orbitals or slight distortion can give a site a gradient or an asymmetry that the structure's symmetry forbids. Where it makes a site's atoms differ, the largest is given. An NQR line leaves out the hyperfine field of that order, which would split it.", "The remaining notes are on the crystal's structure and ground state.", "A partly filled 5f shell has several states in r²SCAN, and a calculation can end in one that is up to 0.1 eV per atom above the lowest, with another gap and another ranking of the magnetic orders.", "r²SCAN puts the filled 5f levels of plutonium too high and the empty ones too low, which can close a gap.", "r²SCAN can give a metal moments that are too large, or that the real one lacks, and can choose the wrong order."], "caution": "Some of these results are doubtful; see the notes after them.", "structure": {"cell": {"a": 6.523, "b": 3.822, "c": 7.017, "beta": 108.04}, "sites": [["Na", "1a", 0, 0, 0], ["Na", "1e", 0.5, 0.5, 0], ["Cr", "1f", 0, 0.5, 0.5], ["Pu", "1g", 0.5, 0, 0.5], ["S", "2m", 0.2121, 0, 0.7094], ["S", "2n", 0.2335, 0.5, 0.2705]], "relaxed_in": "r²SCAN", "starting_structure": "a calculated one from the Alexandria database"}, "values": {"sites": {"Na1": {"Vzz_1e21_V_per_m2": -0.54, "asymmetry": 0.76, "Vzz_axis": "at 50° to its shortest bond (to S)", "isotope": "23Na", "quadrupole_coupling_size_MHz": 1.35, "highest_NQR_line_MHz": 0.737}, "Na2": {"Vzz_1e21_V_per_m2": -0.29, "asymmetry": 0.84, "Vzz_axis": "at 39° to its shortest bond (to S)", "isotope": "23Na", "quadrupole_coupling_size_MHz": 0.719, "highest_NQR_line_MHz": 0.4}, "Cr": {"Vzz_1e21_V_per_m2": -0.71, "asymmetry": 0.61, "isotope": "53Cr", "quadrupole_coupling_size_MHz": 2.56, "highest_NQR_line_MHz": 1.36}, "Pu": {"Vzz_1e21_V_per_m2": null}, "S1": {"Vzz_1e21_V_per_m2": -7.39, "asymmetry": 0.32, "isotope": "33S", "quadrupole_coupling_size_MHz": 12.4, "highest_NQR_line_MHz": 6.3}, "S2": {"Vzz_1e21_V_per_m2": 7.75, "asymmetry": 0.41, "isotope": "33S", "quadrupole_coupling_size_MHz": 13.0, "highest_NQR_line_MHz": 6.68}}}, "ground_state": {"method": "r²SCAN", "program": "dft", "energy_above_hull_meV_per_atom": 79, "magnetic_order": "antiferromagnetic"}, "notes_on_the_results": {"notes": ["In 10²¹ V/m², Vzz comes out as +11.1 (asymmetry 0.63) at Pu. That isn't given as a value, since the f shell may be partly filled, and this calculation can't be relied on for which of its orbitals are filled.", "At Cr, S1 and S2, a coarser mesh of k-points may change the gradient by up to a quarter, or by 0.04 × 10²¹ V/m² where it is small.", "Where the asymmetry is near 1, Vzz's sign and axis say little.", "The remaining notes are on the crystal's structure and ground state.", "The ground state's moments on plutonium are the spins alone, without the orbital moments that spin–orbit coupling brings. The real moments on plutonium, and their order, may be quite different, or they may vanish.", "Relaxing the crystal in its magnetic order failed or led to another order, so its structure is not its own minimum.", "The ground state's bands, in r²SCAN, touch or overlap only slightly, and that functional can close a real gap.", "We don't give the band gap with spin–orbit coupling, which is in doubt."]}, "run_times": {"this_property": ["r²SCAN single point with electric field gradients (16 atoms, 576 k-points, spin-polarised): 4.8 min on 16 vCPUs (Intel Xeon).", "r²SCAN single point with electric field gradients on a coarser k-mesh as a check (16 atoms, 288 k-points, spin-polarised): 75 s on 16 vCPUs (Intel Xeon).", "Together these used 97 vCPU-minutes."]}}